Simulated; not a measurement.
{"formula": "Ti5NiRh4", "space_group": "P4/mmm", "property": "magnetic moments under pressure", "method": {"name": "r²SCAN, from cells of slightly less and more volume with the shape and atoms relaxed, at 0 K", "program": "dft", "known_error": "In our tests of r²SCAN on three strongly magnetic metals, the net moment's fall with pressure was within 12% of the measured one in two of them, but three times too small in YFe₂, and in 29 crystals whose d ln m/d ln V was 1 or more, another meta-GGA found no magnetic order in half, and typically differed by a factor of two in the rest."}, "notes": ["The remaining notes are on the crystal's structure and ground state.", "r²SCAN can give a metal moments that are too large, or that the real one lacks, and can choose the wrong order."], "caution": "Some of these results are doubtful; see the notes after them.", "values": {"log_moment_slope_with_log_volume": 2.24, "hydrostatic_bulk_modulus_GPa": 194}, "structure": {"cell": {"a": 3.139, "c": 14.699}, "sites": [["Ti", "1a", 0, 0, 0], ["Ti", "2g", 0, 0, 0.2031], ["Ti", "2g", 0, 0, 0.4052], ["Ni", "1d", 0.5, 0.5, 0.5], ["Rh", "2h", 0.5, 0.5, 0.1011], ["Rh", "2h", 0.5, 0.5, 0.3045]], "relaxed_in": "r²SCAN", "starting_structure": "a calculated one from the Alexandria database"}, "ground_state": {"method": "r²SCAN", "program": "dft", "energy_above_hull_meV_per_atom": 50, "magnetic_order": "antiferromagnetic", "kind_of_order_is_decided_in_this_method": false}, "notes_on_the_results": {"notes": ["With 2% less and more volume (steps of 0.02 in ln V), and the shape and atoms relaxed, in the same magnetic order, the pressure changes by +4.05 and −3.72 GPa, which is a bulk modulus of 194 GPa. Each 1% of volume changes a by 0.33% and c by 0.33%.", "The integral of the spin density's size, which is 0.12 μB per atom, changes by −4.65% when squeezed and by +4.31% when stretched, so d ln m/d ln V is 2.24.", "In this method a strain lowers the structure's energy, so it is mechanically unstable, and these results are for it with its symmetry kept.", "The remaining notes are on the crystal's structure and ground state.", "Started from a learned potential's guess instead, DFT relaxes the crystal into another form, with space group P4/mmm and 14.47 Å³ per atom, which is 12 meV per atom lower, and which the energy above the hull doesn't count."]}, "run_times": {"this_property": ["r²SCAN relaxation in a fixed cell, 7 runs (20 atoms, 324 k-points, spin-polarised): from 44 s to 1.9 min (both of those: 3 steps) on 16 vCPUs, summing to 9.5 min."]}}